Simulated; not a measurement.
{"material": "a (111) superlattice of rock-salt MgO and BeO, with 1 and 1 planes of cations in turn, stress-free", "wanted": "its permittivity, soft modes and gap, as a capacitor's dielectric", "series": ["a (hkl) superlattice of rock-salt MgO and BeO, with 1 and 1 planes of cations in turn, stress-free: the layers' plane changes", "a (111) superlattice of rock-salt MgO and another oxide, with 1 and 1 planes of cations in turn, stress-free: that oxide changes", "a (111) superlattice of rock-salt MgO and BeO, stress-free: the number of planes of each changes"], "method": "Plane-wave PAW DFT in VASP 6.6.1 (a patched build, r10), at 0 K and without spin, in a neutral periodic cell, Mg₄Be₄O₈. It has a cutoff of 600 eV, mostly the GW potentials, a correction for Pulay stress, and 32 k-points, moved a quarter of a step off Γ. The learned potential PET-MAD searched for distortions from 35 shaken starts, and PBEsol relaxed its lowest minimum. Each functional relaxed the atoms and the lattice itself, and went on downhill wherever a vibration at Γ was unstable, alone or with a strain, whose stiffness was taken from the learned potential. So only distortions with this cell's period were tried. PBEsol then relaxed the cell again from the forms into which a field of 1 MV/cm, in any functional, had switched it while storing under a quarter of its work, and from the lowest minimum of at least eight more searches, each four times as long as the first and from another seed. The forms that the field gave in r²SCAN+rVV10 were also relaxed in their own functional. The other functionals relaxed PBEsol's lowest too, and each kept its own lowest. Lower forms may remain. Force constants are by central differences: along all 45 directions in PBEsol, and along the soft and polar ones (18 in r²SCAN+rVV10 and 10 in the LDA) in the others, with PBEsol's between the rest. Optical permittivities and Born charges are by perturbation theory, which VASP doesn't have for meta-GGAs. So each permittivity that is labelled r²SCAN+rVV10 has that functional's structure and forces, but PBEsol's optical part and Born charges on that structure. For fields of 1 MV/cm, the atoms are relaxed at fixed strain under the field's forces on their zero-field Born charges, with the symmetry that the field leaves. Gaps are on a finer mesh through Γ. A hybrid's is for the r²SCAN+rVV10 structure, as PBEsol's gap there plus the hybrid's change from it on a coarse mesh. The dielectric-dependent hybrid is PBE0 with its share of exact exchange set to 1 over PBEsol's mean optical permittivity there.", "definitions": "Permittivities are relative and at fixed strain, for one domain with classical ions at 0 K, and have no part from moving walls, hopping defects or carriers. a, b and c are the conventional axes of the ideal rock-salt structure, as this cell deforms them. Where it shears them, values along a, b and c are along the three perpendicular directions that lie nearest to them. A mean is a third of the trace. A numerical range is for every force constant being 0.1 eV/Å² stiffer or softer, and a permittivity is given as over a value where a direction that carries a dipole is too flat to resolve. The permittivity between two fields is the change in electric displacement over the change in field, each applied to the relaxed cell. An axis's soft mode is the lowest transverse vibration that gives at least a tenth of the ions' permittivity along it, or else the one that gives most. Where several give about a tenth, a slight change in the forces can change which that is. A negative frequency is an imaginary one. A polar distortion is one that allows a polarisation which the ions on their ideal sites wouldn't, and may be only a dopant's off-centring. Shifts are from the nearest ideal sites, less the anions' mean shift. Their polarisation has no part from the electrons, and includes that of the atoms that move around a dopant or vacancy, which isn't ferroelectricity. Space groups hold within 0.012 Å, and coordinations are Hoppe's effective ones. A cell's framework is the bonds of the cations on Mg's sites, up to 1.3 times each one's mean length. The cell counts as its phase while it keeps most of the ideal framework's bonds, gains few others, and keeps roughly its shape, so it may be tilted, distorted, or rebuilt around a dopant.", "known_errors": ["Against measurements, where the first method is judged by marks that were set beforehand. In these checks alone, a cell with any polar distortion counts as having a 1/ε of 0, since none of the measured crystals is ferroelectric.", "1/ε of rock-salt oxides at room temperature, in r²SCAN+rVV10, PBEsol and the LDA: 4 values are off by a mean 20%, 32% and 29%, or with signs −18%, −32% and −27% (mark 20%). That passes.", "1/ε between undoped oxides or their axes, in r²SCAN+rVV10, PBEsol and the LDA: 20 changes are off by 23%, 24% and 26% of their mean size (mark 50%); the sign is right in 20, 20 and 20 of 20 (mark 80%). That passes. Scored again afterwards, with each polar cell's own permittivity: 20 changes are off by 24%, 26% and 26% of their mean size; the sign is right in 20, 19 and 20 of 20.", "The permittivity in a field has no check against measurements for such oxides.", "Undoped oxides' soft modes at room temperature, in r²SCAN+rVV10, PBEsol and the LDA: 11 values are off by a mean 17%, 27% and 15%, or with signs −14%, −27% and −9% (mark 15%). That misses.", "Undoped oxides' lattice constants at room temperature, in r²SCAN+rVV10, PBEsol and the LDA: 12 values are off by a mean 0.2%, 0.3% and 1.2%, or with signs −0.2%, −0.3% and −1.2% (mark 0.5%). That passes.", "Undoped oxides' optical permittivity, which for the first method is PBEsol's on its structure, in r²SCAN+rVV10, PBEsol and the LDA: 7 values are off by a mean 15%, 16% and 15%, or with signs 15%, 16% and 15% (mark 10%). That misses.", "Undoped oxides' gaps, mostly optical ones, in HSE06, the dielectric-dependent hybrid, r²SCAN+rVV10, PBEsol and the LDA: 18 values are off by a mean 8%, 6%, 29%, 42% and 40%, or with signs −2.6%, 3.0%, −29%, −42% and −40% (mark 10%); 11 changes are off by 38%, 20%, 38%, 48% and 43% of their mean size (mark 50%); the sign is right in 10, 11, 10, 9 and 10 of 11 (mark 80%). That passes.", "No superlattice has a check against measurements.", "Measured films of about Mg₁₃Be₃O₁₆ have a permittivity of 18 (Lee and others), nearly twice MgO's, which this method misses: r²SCAN+rVV10 gives about 9.6, against MgO's 9.5.", "A finer k-mesh moved a soft mode's force constant by up to 0.1 eV/Å² in rutile, anatase and SrTiO₃, which is about 3% of a permittivity of 100, and 30% of one of 1,000. Equivalent axes can differ by as much. Four cases were repeated whole on finer meshes, which moved their gaps by under 1%.", "In the first 63 repeats in Quantum ESPRESSO, with other potentials, PBEsol's 1/ε differed by a median 3%. Soft crystals differed more: KTaO₃'s permittivity was about 330 here and 2,500 there, and BaO's 109 and 75.", "The learned potential slightly favours polar forms. Of the first 135 cells that were searched again from another seed, two ended lower, by 1 and 4 meV per formula unit. "], "doubts": ["Some of these results are doubtful; see the notes after them."], "optical_permittivity_along_a_b_c": {"PBEsol on the r²SCAN+rVV10 structure": [3.39, 3.39, 3.39], "PBEsol": [3.42, 3.42, 3.42], "LDA": [3.36, 3.36, 3.36]}, "the_cell's_lowest_and_highest_optical_vibration_per_cm": {"PBEsol": [-260, 829]}, "gap_eV": {"r²SCAN+rVV10": 6.17, "PBEsol": 5.33, "LDA": 5.8, "HSE06": 7.12, "dielectric-dependent hybrid": 8.35}, "dielectric-dependent_hybrid's_share_of_exact_exchange": 0.295, "no_value": {"r²SCAN+rVV10": "It's a saddle, from which it falls by 277.7 meV per formula unit into another structure, so nothing is given in which the ions move.", "PBEsol": "It's a saddle, from which it falls by 139.4 meV per formula unit into another structure, so nothing is given in which the ions move.", "LDA": "It's a saddle, from which it falls by 129.2 meV per formula unit into another structure, so nothing is given in which the ions move."}, "space_group": {"r²SCAN+rVV10": "R3, with a polar distortion", "PBEsol": "R32", "LDA": "R32"}, "a_b_c_A": {"r²SCAN+rVV10": [3.984, 3.984, 3.984], "PBEsol": [3.975, 3.975, 3.975], "LDA": [3.929, 3.929, 3.929]}, "angles_deg": {"r²SCAN+rVV10": [90.7, 90.7, 90.7], "PBEsol": [90.5, 90.5, 90.5], "LDA": [90.5, 90.5, 90.5]}, "volume_per_formula_unit_A3": {"r²SCAN+rVV10": 15.8, "PBEsol": 15.7, "LDA": 15.16}, "mean_polar_shift_of_Mg_along_a_b_c_A": {"r²SCAN+rVV10": [0.024, 0.024, 0.024], "PBEsol": [0.0, 0.0, 0.0], "LDA": [0.0, 0.0, 0.0]}, "polarisation_of_the_ions'_shifts_by_formal_charges_uC_per_cm2": {"r²SCAN+rVV10": 11.0, "PBEsol": 0.0, "LDA": 0.0}, "saddles_that_it_left": {"PBEsol": ["R-3m, with a vibration of 197i per cm, for a gain of 20.60 meV per formula unit"]}, "what_explains_them_in_r²SCAN+rVV10": {"by_element": {"Mg": {"mean_bond_A": 2.038, "shortest_bond_A": 1.966, "coordination": 5.9, "largest_shift_A": 0.12, "mean_PBEsol_born_charge_along_a_b_c_e": [2.0, 2.0, 2.0]}, "Be": {"mean_bond_A": 1.703, "shortest_bond_A": 1.592, "coordination": 3.2, "largest_shift_A": 0.44, "mean_PBEsol_born_charge_along_a_b_c_e": [2.07, 2.07, 2.07]}, "O": {"largest_shift_A": 0.19, "mean_PBEsol_born_charge_along_a_b_c_e": [-2.03, -2.03, -2.03]}}, "framework's_bonds": {"ideal": 48, "lost": 6, "new": 0}, "valence_edge": {"over_the_mean_potential_at_the_oxygen_cores_eV": 121.79, "elements'_shares": {"O": 0.97}}, "conduction_edge": {"over_the_mean_potential_at_the_oxygen_cores_eV": 127.96, "elements'_shares": {"O": 0.48, "Be": 0.32, "Mg": 0.2}}}, "changes": {"from": "rock-salt MgO, stress-free", "the gap, in eV": {"r²SCAN+rVV10": 0.42, "PBEsol": 0.68, "LDA": 0.76, "HSE06": 0.46, "dielectric-dependent hybrid": 0.24, "methods_agree_on_the_sign": "yes"}}, "r²SCAN+rVV10_structure": {"cell_A": [[3.959, 3.959, -0.049], [3.959, -0.049, 3.959], [4.008, 0.0, -4.008]], "fractional_positions": {"Mg": "0.0069 0.0038 0.5129; 0.9875 0.9938 0.0062; 0.4908 0.5198 0.9962; 0.5236 0.4871 0.4802", "Be": "0.0137 0.4811 0.9171; 0.4119 0.0829 0.0692; 0.5640 0.9308 0.5189; 0.0334 0.5167 0.4833", "O": "0.0166 0.2375 0.2483; 0.4726 0.2363 0.7637; 0.9892 0.2649 0.7625; 0.5246 0.7623 0.2377; 0.0191 0.7123 0.7360; 0.4674 0.2640 0.2449; 0.9763 0.7551 0.2877; 0.5024 0.7517 0.7351"}}, "notes_on_the_results": {"doubts": ["From one start PBEsol relaxed the rock-salt cell into another structure, 282 meV per formula unit lower.", "From some starts the learned potential relaxed the rock-salt cell into another structure, which it put about 340 meV per formula unit lower, so that cell is probably only metastable.", "The cell has a polar distortion in r²SCAN+rVV10 but not in PBEsol and the LDA, so their static permittivities lie on opposite sides of a polar instability."]}, "run_times": ["a search with the learned potential PET-MAD, 3 runs (8 to 16 atoms): 26 to 69 s each on 16 vCPUs (AMD EPYC, Intel Xeon).", "PBEsol relaxation in VASP, 14 runs (8 to 16 atoms): 9 to 812 s each on 16 vCPUs (AMD EPYC, Intel Xeon).", "PBEsol forces on displaced atoms in VASP, 4 runs (16 atoms): 86 to 230 s each on 16 vCPUs (AMD EPYC, Intel Xeon).", "r²SCAN+rVV10 relaxation in VASP, 9 runs (8 to 16 atoms): 57 to 1,300 s each on 16 vCPUs (AMD EPYC, Intel Xeon).", "PBEsol permittivity and Born charges by perturbation theory in VASP, 4 runs (16 atoms): 111 to 176 s each on 16 vCPUs (AMD EPYC, Intel Xeon).", "r²SCAN+rVV10 forces on displaced atoms in VASP, 10 runs (16 atoms): 158 to 383 s each on 16 vCPUs (AMD EPYC).", "r²SCAN+rVV10 relaxation under constant forces in VASP, 4 runs (16 atoms): 355 to 1,279 s each on 16 vCPUs (AMD EPYC).", "PBEsol relaxation under constant forces in VASP (16 atoms): 97 s on 16 vCPUs (Intel Xeon).", "LDA relaxation in VASP, 4 runs (8 to 16 atoms): 5 to 717 s each on 16 vCPUs (AMD EPYC, Intel Xeon).", "LDA forces on displaced atoms in VASP, 2 runs (16 atoms): 42 to 122 s each on 16 vCPUs (AMD EPYC, Intel Xeon).", "LDA permittivity and Born charges by perturbation theory in VASP (16 atoms): 115 s on 16 vCPUs (AMD EPYC).", "LDA relaxation under constant forces in VASP (16 atoms): 54 s on 16 vCPUs (Intel Xeon).", "a search with the learned potential PET-MAD, 16 runs (16 atoms): 84 to 138 s each on 32 vCPUs (AMD EPYC, Intel Xeon).", "r²SCAN+rVV10 levels on a fine mesh in VASP (16 atoms): 82 s on 16 vCPUs (AMD EPYC).", "PBEsol levels on a fine mesh in VASP, 4 runs (8 to 16 atoms): 25 to 45 s each on 16 vCPUs (AMD EPYC, Intel Xeon).", "LDA levels on a fine mesh in VASP (16 atoms): 37 s on 16 vCPUs (AMD EPYC).", "HSE06 single point in VASP, 3 runs (8 to 16 atoms): 30 to 140 s each on 32 vCPUs (AMD EPYC).", "dielectric-dependent hybrid single point in VASP (16 atoms): 108 s on 32 vCPUs (AMD EPYC).", "a relaxation with the learned potential PET-MAD (16 atoms): 27 s on 8 vCPUs (Intel Xeon)."]}